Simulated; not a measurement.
{"formula": "CoRh2Zn", "space_group": "P4/mmm", "property": "Bader charges", "method": {"name": "r²SCAN, with Bader's analysis of the density", "program": "our DFT code", "known_error": "In our tests on over 100 crystals, our DFT code's and VASP's mean charges of an element differed by 0.01 e in the median, and by about 0.3 e at most, in perchlorates, where our DFT code's match a calculation with all the electrons."}, "notes": ["A Bader charge is not an oxidation state: in a salt it's usually smaller, and in an alloy it also counts how the atoms share the space.", "Our own script averages the atoms' charges, and gives any maximum of the density on a bond between two like atoms of a non-metal or metalloid to those atoms.", "Electrons between the atoms, as in an electride, count as an atom's unless the density has a maximum there.", "The remaining notes are on the crystal's structure and ground state.", "r²SCAN puts the magnetic metals Cr, Fe and Co too low in energy beside many of their compounds, so one that has been made can seem unstable, most of all where that element is among its competing phases.", "r²SCAN can give a metal moments that are too large, or that the real one lacks, and can choose the wrong order."], "caution": "The crystal's structure or ground state is in some doubt; see the notes after the results.", "values": {"mean_charges_e": {"Co": 0.5, "Rh": -0.46, "Zn": 0.42}, "mean_basin_volumes_Å3": {"Co": 10.2, "Rh": 15.9, "Zn": 10.7}}, "structure": {"cell": {"a": 2.985, "c": 5.922}, "sites": [["Co", "1a", 0, 0, 0], ["Rh", "2h", 0.5, 0.5, 0.2434], ["Zn", "1b", 0, 0, 0.5]], "relaxed_in": "r²SCAN", "starting_structure": "a calculated one from the Alexandria database"}, "ground_state": {"method": "r²SCAN", "program": "our DFT code", "energy_above_hull_meV_per_atom": 16, "magnetic_order": "ferromagnetic"}, "notes_on_the_results": {"notes": ["The remaining notes are on the crystal's structure and ground state.", "The ground state leaves out spin–orbit coupling, which is strong on Rh, and can change or remove the moments, and with them the order and any gap."]}, "run_times": {"this_property": ["Our DFT code, r²SCAN single point with Bader charges (4 atoms, 3,872 k-points, spin-polarised): 86 s on 4 vCPUs (AMD EPYC)."]}}